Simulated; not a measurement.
{"formula": "La6Ag3Ga", "space_group": "P2_1/m", "property": "orbital make-up of the electronic states", "method": {"name": "r²SCAN, with Löwdin's projections of the states", "program": "our DFT code", "known_error": "In our tests on 61 crystals, our DFT code and VASP agreed within 0.05 eV on a centre and 1 point on a share nine times in ten, but another choice of orbitals often changes a share by 10 to 60% of itself, and typically moves a centre by 0.1 eV, or by 0.3 for an early metal's d and 0.7 for a metal's p."}, "notes": ["Our DFT code projects the states on free atoms' orbitals, made orthogonal by Löwdin's method, and our own script averages over energy, so counts and shares are approximate.", "A shell's centre is the mean energy of the middle 80% of its filled states, over all its element's atoms, and its marks are the means around their 10% and 90% points. Its count includes its share of the bonds, so a formally empty shell has one too.", "Energies are from the Fermi level, and states are counted down to −12 eV, or −17 for La 5d, Ga 4s and Ga 4p. A shell may have gaps between its marks, so its centre is a mean and needn't be a level. Weight in a distant band can pull a mark far out, and the centre too.", "Densities of states are of both spins, and are converged to about 5%, except beside narrow peaks and in dips. Those at the Fermi level are averaged over about 0.1 eV, so beside a steep edge they take in its tail.", "The rest of the states lies in shells that aren't named, such as most elements' outer s, or in no orbital, as between the atoms. Most metals' empty p shells aren't projected on, so their neighbours' counts and shares take in part of that weight.", "The d shell of La is wide enough to take in part of the neighbours' states, so its weight in the filled states and at the Fermi level can be too high.", "The f shell of La is empty in the free atom, so its count is mixed in from other states, and its weight in the filled states and at the Fermi level depends much on the projection."], "values": {"filled_shells": {"La 5d": {"electrons_per_atom": 2.3, "centre_eV": -1.37, "lower_mark_eV": -4.4, "upper_mark_eV": -0.2}, "La 4f": {"electrons_per_atom": 0.1, "centre_eV": -1.15, "lower_mark_eV": -4.8, "upper_mark_eV": -0.1}, "Ag 4d": {"electrons_per_atom": 9.7, "centre_eV": -5.16, "lower_mark_eV": -5.6, "upper_mark_eV": -4.9}, "Ga 4s": {"electrons_per_atom": 1.2, "centre_eV": -5.83, "lower_mark_eV": -6.2, "upper_mark_eV": -4.6}, "Ga 4p": {"electrons_per_atom": 2.2, "centre_eV": -1.27, "lower_mark_eV": -2.1, "upper_mark_eV": -0.4}}, "states_at_the_fermi_level_per_eV_per_atom": 0.83, "mean_states_per_eV_per_atom_in_ranges_from_the_fermi_level": {"−1.5 to 0 eV": 0.87, "−0.3 to 0 eV": 0.91, "0 to 0.3 eV": 0.95, "0 to 1.5 eV": 1.3}, "shares_at_the_fermi_level_percent": {"La 5d": 71, "La 4f": 8, "Ga 4p": 4, "Ag 4d": 2, "the rest": 14}, "states_at_the_fermi_level_per_eV_per_atom_of_its_element": {"La 5d": 0.99, "La 4f": 0.12, "Ag 4d": 0.053, "Ga 4s": 0.031, "Ga 4p": 0.34}}, "structure": {"cell": {"a": 9.605, "b": 5.164, "c": 12.202, "beta": 102.86}, "sites": [["La", "2e", 0.0212, 0.25, 0.0958], ["La", "2e", 0.1558, 0.25, 0.7118], ["La", "2e", 0.3736, 0.25, 0.3648], ["La", "2e", 0.6146, 0.25, 0.1553], ["La", "2e", 0.627, 0.25, 0.8837], ["La", "2e", 0.7874, 0.25, 0.4944], ["Ag", "2e", 0.039, 0.25, 0.3592], ["Ag", "2e", 0.2801, 0.25, 0.9703], ["Ag", "2e", 0.8583, 0.25, 0.7544], ["Ga", "2e", 0.4405, 0.25, 0.6341]], "relaxed_in": "r²SCAN", "starting_structure": "a calculated one from the Alexandria database"}, "ground_state": {"method": "r²SCAN", "program": "our DFT code", "energy_above_hull_meV_per_atom": 34, "magnetic_order": "none"}, "notes_on_the_results": {"notes": ["Within 1.5 eV of the Fermi level the density of states, per eV and atom and averaged over about 0.1 eV, is highest (2.48) at the upper end of that range. Within 1.5 eV of the Fermi level it is lowest (0.71) at the lower end of that range."]}, "run_times": {"this_property": ["Our DFT code, r²SCAN single point with density of states (20 atoms, 84 k-points, 546-point k-mesh for the density of states): 3.5 min on 16 vCPUs (Intel Xeon)."]}}